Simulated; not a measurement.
{"formula": "FePt2Cu", "space_group": "P4/mmm", "property": "altermagnetism and spin splitting", "method": {"name": "r²SCAN", "program": "dft", "known_error": "Its classing of a given order agreed with a second analysis for all 137 antiferromagnets in our tests, so it is as sure as the calculated order and structure."}, "notes": ["The values leave out spin–orbit coupling.", "The remaining notes are on the crystal's structure and ground state.", "r²SCAN puts the magnetic metals Cr, Fe and Co too low in energy beside many of their compounds, so one that has been made can seem unstable, most of all where that element is among its competing phases.", "r²SCAN can give a metal moments that are too large, or that the real one lacks, and can choose the wrong order."], "caution": "The crystal's structure or ground state is in some doubt; see the notes after the results.", "values": {"is_altermagnet": false, "largest_spin_moment_within_a_sphere_μB": 3.5}, "structure": {"cell": {"a": 3.936, "c": 3.533}, "sites": [["Fe", "1a", 0, 0, 0], ["Pt", "2e", 0, 0.5, 0.5], ["Cu", "1c", 0.5, 0.5, 0]], "relaxed_in": "r²SCAN", "starting_structure": "a calculated one from the Materials Project"}, "ground_state": {"method": "r²SCAN", "program": "dft", "energy_above_hull_meV_per_atom": 21, "magnetic_order": "antiferromagnetic"}, "notes_on_the_results": {"notes": ["In the calculated order, spins are parallel out to 3.53 Å, and opposed in all of the Fe–Fe pairs at 3.94 Å and in all at 5.29 Å. The real crystal's pattern can be another.", "It isn't an altermagnet, since a translation takes one spin's atoms to the other's, which makes the two spins' bands the same at every k-point. None of the orders that were searched is one.", "The remaining notes are on the crystal's structure and ground state.", "The crystal lies 21 meV per atom above another structure of this formula, one from OQMD in space group I4/mmm."]}}